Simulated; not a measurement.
{"formula": "RbBaAsS4", "space_group": "P2_1/m", "property": "spin–orbit splittings at the band edges", "method": {"name": "r²SCAN with spin–orbit coupling", "program": "dft", "known_error": "In our tests on 11 semiconductors with no atom heavier than tellurium, r²SCAN's split-off energies were typically 5% under the measured ones (in Carrier and Wei, arXiv:cond-mat/0403409), while its gaps are usually too narrow, and its spin splittings have had only one test against measurement (Sakano et al., arXiv:1205.3005)."}, "notes": ["The bands, and so the gap, were made self-consistent with spin–orbit coupling, with no atom moved.", "The crystal has an inversion, which with time reversal keeps every level twofold, so no band's spins are split.", "Coordinates of k are in the reciprocal axes of the conventional cell.", "The remaining notes are on the crystal's structure and ground state.", "The gap in r²SCAN+rVV10 is typically 20 to 30% too narrow, by our tests."], "values": {"r²SCAN_gap_without_the_coupling_eV": 2.17, "r²SCAN_gap_with_the_coupling_eV": 2.17, "valence_top_at": "zone-boundary point k = (0.5, 0, 0)", "conduction_bottom_at": "zone-boundary point k = (0.5, 0, 0)", "valence_spin_splitting_meV": 0, "valence_spin_splitting_coefficient_α_eV_Å": 0, "conduction_spin_splitting_meV": 0, "conduction_spin_splitting_coefficient_α_eV_Å": 0}, "structure": {"cell": {"a": 6.714, "b": 6.849, "c": 9.3, "beta": 108.32}, "sites": [["Rb", "2e", 0.1904, 0.25, 0.4189], ["Ba", "2e", 0.2811, 0.25, 0.9633], ["As", "2e", 0.6836, 0.25, 0.7862], ["S", "2e", 0.8379, 0.25, 0.0332], ["S", "2e", 0.9042, 0.25, 0.6615], ["S", "4f", 0.517, 0.0039, 0.2627]], "relaxed_in": "r²SCAN+rVV10", "starting_structure": "a calculated one from the Alexandria database"}, "ground_state": {"method": "r²SCAN+rVV10", "program": "dft", "energy_above_hull_meV_per_atom": 0, "magnetic_order": "none"}, "notes_on_the_results": {"notes": ["Without the coupling, neither edge is a threefold level that lies clear of the other bands, so no split-off energy is given."]}, "run_times": {"this_property": ["r²SCAN single point, 2 runs (14 atoms): 9 s (24 k-points) and 17 s (96 k-points) on 4 vCPUs (AMD EPYC).", "r²SCAN single point with band energies (14 atoms, 24 k-points, bands at 85 k-points): 13 s on 16 vCPUs (AMD EPYC).", "r²SCAN single point with band energies, 2 runs (14 atoms, 24 k-points): 11 s (bands at 10 k-points) and 18 s (bands at 23 k-points) on 4 vCPUs (AMD EPYC).", "r²SCAN+SOC single point with band energies (14 atoms, 24 k-points, with a search for the band edges over many further k-points): 22 s on 16 vCPUs (Intel Xeon).", "Together these used 13 vCPU-minutes."]}}